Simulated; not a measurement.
{"step": "chain-C6* → CCCCC* + C*", "abbreviations": {"chain-C6": "a chain of bare carbon atoms, C6"}, "face": "TaSi₂(10-12)", "about": "Part of a survey of atoms and small clusters of C, B, Si and P, some with N or O, which a precursor or co-reactant might leave in the thermal atomic layer deposition of TaSi2 on itself. The slab was cut from the crystal at rev-vdW-DF2's lattice (a = 4.800, c = 6.586 Å), and is 7.6 Å thick, with its lowest 52% of atoms held and Si outermost. In rev-vdW-DF2 it had the lowest surface energy of 24 endings of 6 low-index faces that aren't polar, each in its smallest cell, at chemical potentials midway between those of the film's equilibria with its two neighbouring solids. In rev-vdW-DF2's tests of this slab with Cl, CO and an adatom, a finer k-mesh than the energies' moved an energy of adsorption by up to 0.009 eV (0.6%), a wider cell (where the site was the same) by 0.01 eV (0.7%), and more held layers by 0.06 eV (3.8%), where the percentages are of those energies' mean size.", "method": "Plane-wave PAW DFT in our DFT code. rev-vdW-DF2 made the structures and vibrations, from starts that learned potentials proposed, and r²SCAN+rVV10, optB88-vdW and RPBE are single points on those structures. optB88-vdW is close kin to rev-vdW-DF2, so their agreement shows little, and RPBE has no dispersion, so it binds large fragments too weakly. A star marks what is adsorbed. Each fragment is alone in its cell on a clean face, where a film that grows is crowded and rough. Energies are electronic, with no zero-point energy unless they say so. The slab is Ta27Si60, with its lowest 45 atoms held, in a cell of 1.53 nm² by 22.5 Å, with a dipole correction. Its k-mesh is 2×2 shifted for structures and 3×3 shifted for energies, which are extrapolated from a Gaussian smearing of 0.2 eV. Each energy had a search for lower electronic states. rev-vdW-DF2's also tested for a magnet, and the other methods have spin only where it found one. Wavenumbers are with the slab held still, so by the reduced mass the stretch of a bond to one of its atoms is too low, by up to about half where that atom is much the lighter. Reactants and products are each at their lowest found, and apart, from runs that aren't among those timed here. Atoms count as bonded within 1.22 times the sum of their covalent radii plus 0.1 Å, and hollows of different stacking aren't told apart.", "search": "The learned potential PET-MAD began 18 scans and 40 guesses with the bonds half made, and refined the lowest, which it also tried at 24 other places. Another learned potential climbed from 32 copies of the lowest tops. DFT tried 1 of the lowest paths, and a lower one may exist. Moves between sites and conformers are taken to be faster than the step. One calculator jumped between all these structures, which is the likely cause of any warning on its trajectory's energy.", "known_errors": ["Against 15 barriers of small molecules on Ru, Rh, Ir and NiAl, derived from measurements (three are those of functionals that match molecular beams, one of them RPBE), the mean absolute error was 0.41 eV (46% of the mean size) in rev-vdW-DF2, 0.50 (55%) in r²SCAN+rVV10, 0.35 (39%) in optB88-vdW and 0.16 (18%) in RPBE. On average rev-vdW-DF2 put the 7 from the gas 0.56 eV (77%) too low, the 5 splittings on the surface 0.29 eV (31%) too low and the 3 recombinations 0.28 eV (22%) too high. In rev-vdW-DF2, 29 differences between them of over 0.2 eV (0.87 on average) were 58% off, and 86% had the right sign. So rev-vdW-DF2 missed our pass mark (0.2 eV and 25%, with differences under 50% off and 85% right in sign). RPBE met it. Trends between faces are barely tested. No measured case had a halogen, a precursor or a large ligand, or was on Mo or a silicide.", "No measured case had B, Si, P, a bare cluster or a C–C scission, and the error in an energy of formation grows with each atom.", "A random 162 steps were searched again on PET-MAD alone, about three times as hard and from another seed. In rev-vdW-DF2 its top was over 0.1 eV lower (about 14% of a typical barrier) in 24, and that much higher in 11. Only 10 of the lower ones were converged saddles that lead to the products, and those were at most 0.5 eV lower.", "As a test of the program alone, VASP made r²SCAN+rVV10 single points on the same structures for 1099 steps of smaller fragments without spin. Its barriers differed from our DFT code's by a mean 0.004 eV (0.6% of their mean size), and by at most 0.03."], "outcome": "The top is a saddle that was converged on DFT's forces, with a negative curvature along its mode. DFT relaxations from its two sides gave the structures before and after it. Those could stop at 0.05 eV/Å, so either may be a shelf and no true minimum.", "top_above_the_reactants_eV": {"rev-vdW-DF2": 1.91, "r²SCAN+rVV10": 1.98, "optB88-vdW": 1.91, "RPBE": 1.96, "range": "0.07 eV, 4% of their mean size (0.07 eV without RPBE)"}, "reaction_energy_eV": {"rev-vdW-DF2": 0.91, "r²SCAN+rVV10": 0.93, "optB88-vdW": 0.89, "RPBE": 0.92, "range": "0.04 eV, 4% of their mean size (0.04 eV without RPBE)", "signs": "agree"}, "rates": {"about": "By transition-state theory, at kT/h over the highest in free energy of the top and the two sides, with no tunnelling, diffusion or count of equivalent paths. Where two fragments meet, a constant is per site, and is to be multiplied by both coverages. The adsorbate's atoms vibrate harmonically on a rigid slab, with imaginary modes and those under 50 cm⁻¹ raised to that, which understates the entropy of what is loosely bound.", "°C": [200, 300, 400], "forward": {"rev-vdW-DF2_zero_point_change_to_the_top_eV": -0.07, "rev-vdW-DF2_prefactor_over_the_top_at_300_°C_per_s": "1.4e+13", "log10_rate_constant_per_s": {"rev-vdW-DF2": [-6.5, -3.0, -0.5], "r²SCAN+rVV10": [-7.2, -3.6, -1.1], "optB88-vdW": [-6.5, -3.0, -0.6], "RPBE": [-7.1, -3.5, -1.0], "range": [0.7, 0.6, 0.6], "range_without_RPBE": [0.7, 0.6, 0.6]}}, "backward": {"rev-vdW-DF2_zero_point_change_to_the_top_eV": -0.01, "rev-vdW-DF2_prefactor_over_the_top_at_300_°C_per_s": "6.2e+12", "log10_rate_constant_per_s": {"rev-vdW-DF2": [2.2, 4.1, 5.4], "r²SCAN+rVV10": [1.7, 3.6, 5.0], "optB88-vdW": [2.0, 3.9, 5.2], "RPBE": [1.7, 3.7, 5.0], "range": [0.5, 0.5, 0.4], "range_without_RPBE": [0.5, 0.5, 0.4]}}}, "in_rev-vdW-DF2": {"apart": {"chain-C6*": "C to 1 Si and 2 Ta; C to 1 Si and 1 Ta (×4); C to 2 Si and 1 Ta", "C*": "C to 1 Si and 2 Ta", "CCCCC*": "C to 2 Si and 1 Ta; C to 1 Ta; C to 1 Si and 1 Ta (×2); C to 1 Si and 2 Ta"}, "along_the_path": {"before": {"eV_against_the_top_on_the_structures_mesh": -1.33, "parting_C1–C2_Å": 1.45, "bonded": "C to 1 Si and 2 Ta; C to 1 Si and 1 Ta (×3); C to 2 Ta; C to 2 Si and 1 Ta"}, "top": {"eV_against_the_top_on_the_structures_mesh": 0.0, "parting_C1–C2_Å": 2.13, "bonded": "C to 1 Si and 2 Ta; C to 1 Si and 1 Ta (×3); C to 2 Ta; C to 2 Si and 1 Ta"}, "after": {"eV_against_the_top_on_the_structures_mesh": -0.76, "parting_C1–C2_Å": 2.92, "bonded": "C to 1 Si and 2 Ta (×2); C to 2 Ta; C to 1 Si and 1 Ta (×2); C to 2 Si and 1 Ta"}}, "at_the_top": {"bonds_to_the_slab_Å": {"C1–Si(s)": [1.86], "C1–Ta(s)": [2.08, 2.17], "C2–Si(s)": [1.88], "C2–Ta(s)": [2.18], "C3–Ta(s)": [2.24, 2.5], "C4–Si(s)": [1.93], "C4–Ta(s)": [2.29], "C5–Si(s)": [1.88], "C5–Ta(s)": [2.31], "C6–Si(s)": [1.89, 1.92], "C6–Ta(s)": [2.35]}, "own_bonds_Å": {"C2–C3": 1.38, "C3–C4": 1.42, "C4–C5": 1.48, "C5–C6": 1.44}, "bader_charge_e": -5.87, "bader_charges_e": {"C1": -1.5, "C2": -0.87, "C3": -0.45, "C4": -0.75, "C5": -0.8, "C6": -1.51}, "work_function_eV": {"clean": 4.94, "with_it": 4.82}, "d_band_centre_of_the_bonded_atoms_when_clean_eV": 0.6, "largest_move_of_a_slab_atom_Å": 0.78, "wavenumbers_cm-1": "393i 333 363 380 421 448 466 486 549 572 621 623 666 861 963 1097 1185 1372", "structure_Å": "C1 0.00 0.00 0.41; C2 -1.97 0.80 0.35; C3 -1.91 2.18 0.24; C4 -2.89 3.19 0.41; C5 -4.29 2.76 0.60; C6 -4.74 1.42 0.31; Ta(s) -0.60 1.22 -1.29; Ta(s) 0.61 -1.64 -0.71; Si(s) 1.65 0.84 0.24; Si(s) -3.59 -0.11 0.09; Ta(s) -3.63 2.30 -1.56; Si(s) -2.84 4.91 -0.45; Si(s) -5.31 4.29 0.22; Si(s) -6.39 1.14 -0.56"}}, "notes_on_the_results": {"doubts": ["C* moves an atom of the slab by 0.83 Å, so it doesn't simply lie on the face as that was cut.", "The top moves an atom of the slab by 0.78 Å, so it doesn't simply lie on the face as that was cut."]}, "run_times": ["a search for a fragment's poses with the learned potential PET-MAD (93 atoms): 568 s on 16 vCPUs (AMD EPYC).", "a search for a step's saddles with the learned potential PET-MAD (93 atoms): 467 s on 16 vCPUs (AMD EPYC).", "rev-vdW-DF2 search for a saddle and its ends in our DFT code, with the learned potential PET-MAD choosing the steps (93 atoms): 814 s on 16 vCPUs (AMD EPYC).", "rev-vdW-DF2 relaxation of a slab in our DFT code (87 atoms): 36 s on 16 vCPUs (AMD EPYC).", "rev-vdW-DF2 single point on a slab in our DFT code, with a search for lower electronic states, 3 runs (87 to 93 atoms): 24 to 344 s each on 16 vCPUs (AMD EPYC).", "r²SCAN+rVV10 single point on a slab in our DFT code, with a search for lower electronic states, 2 runs (87 to 93 atoms): 109 to 191 s each on 16 vCPUs (AMD EPYC).", "optB88-vdW single point on a slab in our DFT code, with a search for lower electronic states, 2 runs (87 to 93 atoms): 45 to 209 s each on 16 vCPUs (AMD EPYC, Intel Xeon).", "RPBE single point on a slab in our DFT code, with a search for lower electronic states, 2 runs (87 to 93 atoms): 39 to 45 s each on 16 vCPUs (AMD EPYC).", "searches for saddles and their ends with a learned potential, and not DFT (93 atoms): 29 s on one shared H100.", "rev-vdW-DF2 force constants of an adsorbate by finite differences in our DFT code (93 atoms): 880 s on 16 vCPUs (AMD EPYC)."]}